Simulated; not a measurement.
{"formula": "Hf2TiGa2", "space_group": "P4/mbm", "property": "a calculation that gave no result", "of": {"calculation": "magnetocrystalline anisotropy", "settings": {"functional": "r2SCAN", "self-consistent": false}}, "method": {"name": "magnetocrystalline anisotropy, for the crystal as relaxed in r²SCAN", "program": "dft"}, "notes": ["The remaining notes are on the crystal's structure and ground state.", "r²SCAN can give a metal moments that are too large, or that the real one lacks, and can choose the wrong order."], "structure": {"cell": {"a": 7.008, "c": 3.748}, "sites": [["Hf", "4g", 0.177, 0.677, 0], ["Ti", "2b", 0, 0, 0.5], ["Ga", "4h", 0.375, 0.875, 0.5]], "relaxed_in": "r²SCAN", "starting_structure": "a calculated one from the Alexandria database"}, "ground_state": {"method": "r²SCAN", "program": "dft", "energy_above_hull_meV_per_atom": 32, "magnetic_order": "antiferromagnetic"}, "notes_on_the_results": {"notes": ["The anisotropy is not settled, since the spins' response to spin–orbit coupling could not be solved."]}, "run_times": {"this_calculation": ["r²SCAN single point with force-theorem magnetic anisotropy, stopped by an error (20 atoms, 108 k-points, spin-polarised): 84 s on 16 vCPUs (Intel Xeon)."]}}